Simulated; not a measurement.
{"material": "amorphous Sb₂₄Ge₂₁Si₁₃Te₄₂", "family": "chalcogenide glasses", "design": {"Ge": 21, "As": 0, "Sb": 24, "Si": 13, "Ga": 0, "chalcogens": {"Te": 100}}, "nominal_atomic_percent": {"Sb": 24, "Ge": 21, "Si": 13, "Te": 42.0}, "method": "A learned potential (a NEP fitted to r²SCAN-D3) cooled 16 melts of about 400 atoms from 1400 K at 0.5 K/ps in LAMMPS. The melts were cooled under 0.1 GPa, which was then released. The densities and neighbours are the potential's, at 300 K, over the 16 that stayed amorphous. The mean coordination counts an atom's neighbours, which lie within 1.18 times the sum of the covalent radii. The neighbours are counted in the same way. The rest are means over small cells, which the potential quenched faster. r²SCAN-D3 in the DFT code relaxed the atoms without spin, in a cell whose volume the potential had set, and HSE06 was run on the result. A gap lies between a cell's highest filled and lowest empty levels at Γ. The gap without tail states leaves about four orbitals per hundred atoms out of each band. The formation energy is from the elements' crystals, with no correction. The quench is many orders of magnitude faster than any real melt's, and the glass has no hydrogen or pores, so a deposited film may be denser or lighter. This composition may crystallise or unmix when it is really melted. In tests r²SCAN-D3 lowered the potential's resting cells by 20 to 75 meV/atom, so the potential's structures are approximate.", "check_against_measurements": {"summary": "This method's density was compared with 44 bulk chalcogenide glasses. It was 5% low on average and 12% low at worst, and a change between any two was off by 4.4% (root mean square). Between like glasses of one series it did no better than keeping the volume of an atom constant. The error follows the composition, for a reason that is unchecked. Ge–As–Se glasses with at most 25% Ge and at least 60% Se were 6 to 10% too light and GeS₂ 12%, while selenides with 33 to 40% Ge were within 2%, glasses with Ga within about 3%, and tellurides 0 to 5% too light. The number density is the same quantity over the known mean mass, so it has the same errors. No deposited film was compared, and nor was any gap, formation energy or coordination number.", "properties": {"density": {"bar": "met", "least_change_taken_as_resolved": "13%"}, "number density": {"bar": "met", "least_change_taken_as_resolved": "13%"}}}, "density_g_per_cm3": {"mean": 5.231, "standard_error": 0.008}, "atoms_per_nm3": {"mean": 30.969, "standard_error": 0.046}, "mean_coordination": {"mean": 3.103, "standard_error": 0.007}, "formation_energy_ev_per_atom": {"mean": 0.065, "standard_error": 0.003}, "r2scan_gap_ev": {"mean": 0.513, "standard_error": 0.076}, "r2scan_gap_without_tail_states_ev": {"mean": 1.08, "standard_error": 0.028}, "hse06_gap_ev": {"mean": 0.728, "standard_error": 0.098}, "hse06_gap_without_tail_states_ev": {"mean": 1.369, "standard_error": 0.028}, "each_glass_density_g_per_cm3": [5.251, 5.226, 5.264, 5.213, 5.202, 5.187, 5.264, 5.242, 5.23, 5.255, 5.161, 5.212, 5.271, 5.251, 5.251, 5.215], "neighbours": {"Ge": {"Ge": {"number": 0.765, "distance_angstrom": 2.508}, "Sb": {"number": 0.778, "distance_angstrom": 2.74}, "Si": {"number": 0.461, "distance_angstrom": 2.424}, "Te": {"number": 1.821, "distance_angstrom": 2.719}}, "Sb": {"Ge": {"number": 0.681, "distance_angstrom": 2.74}, "Sb": {"number": 1.056, "distance_angstrom": 2.97}, "Si": {"number": 0.291, "distance_angstrom": 2.645}, "Te": {"number": 1.37, "distance_angstrom": 2.953}}, "Si": {"Ge": {"number": 0.745, "distance_angstrom": 2.424}, "Sb": {"number": 0.537, "distance_angstrom": 2.645}, "Si": {"number": 0.868, "distance_angstrom": 2.356}, "Te": {"number": 1.85, "distance_angstrom": 2.549}}, "Te": {"Ge": {"number": 0.91, "distance_angstrom": 2.719}, "Sb": {"number": 0.783, "distance_angstrom": 2.953}, "Si": {"number": 0.573, "distance_angstrom": 2.549}, "Te": {"number": 0.031, "distance_angstrom": 3.031}}}, "small_cells": {"asked": 6, "relaxed": 6, "with_hse06": 6, "whose_relaxation_ended_early": 0, "with_crystalline_order": 0}, "run_times": ["a learned potential's quench at 0.5 K/ps in LAMMPS, 4 melts to a run, 4 runs (400 atoms): 4,263 to 4,429 s each on 4 vCPUs (Intel Xeon).", "a learned potential's quench of 6 small cells in LAMMPS (81 atoms): 281 s on 4 vCPUs (AMD EPYC).", "r²SCAN-D3 relaxation, 6 runs (78 to 83 atoms): 95 to 276 s each on 16 vCPUs (AMD EPYC).", "r²SCAN-D3 single point, 6 runs (78 to 83 atoms): 9 to 15 s each on 16 vCPUs (AMD EPYC, Intel Xeon).", "HSE06 single point, 6 runs (78 to 83 atoms): 28 to 43 s each on 16 vCPUs (AMD EPYC, Intel Xeon)."]}